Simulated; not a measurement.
{"material": "amorphous SiO₂/largely crystalline HfO₂ with an oxide layer of 75% Ba and 25% Ca", "family": "dipole layers between amorphous silica and largely crystalline hafnia", "design": {"dopant": "Ca", "codopant": "Ba", "share": 75}, "added_cations_1e14_per_cm2": {"Ba": 5.44, "Ca": 1.81}, "method": "Learned potentials made this structure. NEP89 quenched the two films, and PET-MAD relaxed them, and then, with every mass set to 25 u, melted the middle of the stack at 5000 K, held it at 3200 K for 4.5 ps, cooled it to 1400 K in 9 ps and then to 100 K, and relaxed it. r²SCAN at 500 eV (PAW, Γ point, dipole correction) then relaxed it for up to 12 steps, towards 0.12 eV/Å. Atoms tagged 0 stayed where the potentials put them, and those tagged 2 moved as one body. The undoped stacks' and crystalline oxides' values were calculated beforehand in the DFT code, with the same PAW files. A threshold shift is the vacuum step of a blank, which is the same stack with a layer of HfO₂, less this stack's.", "check_against_measurements": "This method missed its check: for six elements, differences between mean shifts were 0.32 V off, where 0.25 was allowed and predicting no change gives 0.44. That supports a large change's direction, and not its size. The other quantities are unchecked. No measured shift was compared for Ba. No measured shift was compared for Ca.", "limits": "There is no silicon channel, gate metal or fixed charge, and the layer was put at the interface by hand. The potentials have no explicit long-range electrostatics. PET-MAD's energies favour large dipoles more than r²SCAN's do, so it probably exaggerates differences between layers. The slab's free faces can set its gap. The melt's height is fixed by an assumed volume for each oxide, which the added thickness mostly repeats.", "note": "This is one small glass. Its step scatters from glass to glass by 0.6 to 1.2 V, depending on the layer, so only the mean of many is a prediction. A state's shares are as the DFT code divides it among the atoms, and another division would give other shares.", "zero_of_the_shifts": "The blank only adds HfO₂ to HfO₂, which should shift nothing, yet its vacuum step lies 0.26 ± 0.05 V from that of the stack with no layer, for an unknown cause. So the zero of these shifts is unsure by about that much, and those from the blank were mostly more negative than the measured ones.", "threshold_shift_of_all_cells_V": {"mean": -1.33, "standard_error": 0.085, "cells": 128, "mean_from_the_stack_with_no_layer": -1.065}, "r2SCAN": {"vacuum_step_hafnia_less_silica_eV": -1.022, "slab_gap_eV": 3.94, "highest_filled_state_shares": {"O": 0.94, "Si": 0.04, "Hf": 0.01, "Ca": 0.0, "Ba": 0.01}, "lowest_empty_state_shares": {"O": 0.39, "Si": 0.0, "Hf": 0.61, "Ca": 0.0, "Ba": 0.0}, "threshold_shift_V": -0.471, "largest_force_left_eV_per_angstrom": 0.038, "dopants": {"Ba": {"effective_coordination_number": 5.37, "oxygen_bond_angstrom": 2.701, "share_of_its_oxygens_on_Si": 0.43, "share_of_its_oxygens_on_Hf": 0.68}, "Ca": {"effective_coordination_number": 5.97, "oxygen_bond_angstrom": 2.399, "share_of_its_oxygens_on_Si": 0.36, "share_of_its_oxygens_on_Hf": 0.82}}, "Si_O_Si_bridges": 42, "oxygens_on_one_Si": 12, "O_O_bonds": 0}, "HSE06_on_that_structure": {"vacuum_step_hafnia_less_silica_eV": -1.131, "slab_gap_eV": 5.013}, "structure_from_the_learned_potentials": {"cell_angstrom": [10.5, 10.5, 30.0], "elements": "O Si Si O O Si Si O O Si O O Si O O O O O Si O O O O O O O O O Si O O Si O O O Si Si O O O Si O O O Si O O Si O O Si Si Si O Si O O O O Si O O Si Si Si O Si Si O O O O Hf Hf O Hf Hf O O O Hf Hf O O O O O O O O O O Hf O O O Hf Hf Hf O O O O O O Hf O Hf O O O O O O O O O Hf Hf Hf O O O Hf O O O Hf O O Hf Hf Hf O O Hf O O Hf O O Hf O Hf Ca Ba Ba Ba O O O O O Ba Ba O O Ca Ba O", "tags": "1000101111101001001100001010101011101111000010000101110001101010001001101211121122121222121222211212211122211212112222212111111212112122221111221111111111111111", "positions_angstrom": [[6.868, 0.877, 16.986], [2.773, 7.508, 6.348], [5.548, 6.995, 7.152], [3.584, 1.217, 8.093], [4.807, 2.797, 12.947], [3.217, 6.475, 8.859], [10.337, 5.15, 10.906], [2.191, 3.305, 13.778], [2.572, 0.592, 10.495], [6.085, 9.879, 10.764], [8.224, 2.423, 9.646], [2.497, 7.604, 7.948], [5.999, 1.688, 12.938], [8.548, 8.969, 6.19], [0.393, 4.509, 6.927], [1.421, 9.238, 16.12], [6.854, 7.806, 7.664], [10.115, 5.268, 9.29], [3.939, 0.821, 9.606], [4.776, 9.949, 9.776], [9.142, 8.653, 8.761], [6.147, 5.694, 6.391], [2.276, 0.732, 5.961], [8.913, 0.657, 7.728], [10.169, 6.471, 11.753], [10.33, 0.14, 5.583], [1.356, 4.536, 11.171], [8.212, 4.478, 7.634], [3.689, 3.797, 13.677], [4.796, 1.503, 5.811], [9.23, 4.001, 11.43], [2.027, 4.667, 6.881], [2.945, 6.551, 10.464], [6.206, 1.26, 14.501], [4.981, 2.003, 10.058], [0.05, 9.358, 9.181], [5.265, 3.579, 9.79], [5.743, 0.361, 12.064], [6.515, 8.467, 11.28], [8.676, 0.532, 14.868], [6.69, 4.342, 7.091], [7.545, 0.778, 5.467], [4.416, 7.71, 6.196], [2.776, 3.269, 6.471], [1.307, 0.378, 16.426], [5.593, 3.934, 8.234], [2.401, 5.958, 5.913], [9.656, 5.201, 7.742], [9.346, 6.672, 7.132], [1.134, 9.925, 12.542], [8.824, 0.057, 6.195], [2.896, 5.085, 11.201], [1.359, 10.112, 10.994], [10.4, 0.128, 10.258], [1.202, 10.078, 6.288], [2.55, 5.073, 8.369], [4.798, 6.534, 8.513], [1.167, 8.66, 10.167], [3.909, 4.2, 10.336], [6.364, 1.635, 6.224], [6.549, 4.108, 10.648], [6.475, 1.238, 7.806], [7.86, 3.23, 11.018], [3.366, 1.736, 6.578], [7.773, 1.135, 8.79], [0.888, 9.844, 7.879], [7.186, 0.289, 15.439], [8.456, 7.984, 7.456], [6.737, 3.186, 5.979], [3.514, 5.188, 12.703], [7.359, 0.052, 9.931], [1.851, 8.677, 5.695], [4.615, 3.853, 20.035], [4.605, 2.172, 24.107], [4.188, 7.517, 17.525], [7.973, 3.625, 20.3], [1.024, 8.476, 20.436], [2.854, 1.024, 24.531], [6.376, 6.138, 15.929], [0.482, 6.574, 17.095], [2.852, 10.089, 23.004], [6.358, 10.088, 23.002], [0.871, 1.671, 19.837], [4.605, 3.425, 22.525], [2.698, 6.387, 15.784], [6.357, 8.715, 24.472], [9.855, 8.714, 24.483], [8.116, 8.677, 22.521], [4.72, 10.429, 18.879], [2.853, 6.276, 24.532], [8.198, 9.74, 18.697], [4.605, 0.7, 22.716], [9.852, 4.834, 23.008], [8.104, 5.953, 22.712], [6.356, 1.023, 24.53], [9.131, 4.533, 15.613], [8.051, 8.559, 20.393], [4.604, 7.422, 24.104], [8.414, 6.311, 15.575], [1.097, 8.676, 22.521], [8.107, 3.427, 22.524], [9.887, 9.833, 20.853], [6.77, 7.428, 19.589], [6.649, 10.054, 20.833], [1.104, 0.704, 22.715], [2.852, 4.836, 23.01], [4.604, 5.95, 22.718], [2.097, 7.676, 17.298], [1.994, 7.191, 19.297], [6.356, 3.464, 24.478], [8.474, 1.793, 19.601], [8.107, 0.703, 22.712], [8.583, 7.145, 17.329], [1.151, 9.635, 18.824], [1.104, 3.425, 22.528], [2.851, 8.716, 24.472], [6.355, 6.275, 24.531], [8.107, 2.17, 24.106], [6.355, 4.837, 23.007], [9.934, 0.499, 19.124], [4.606, 8.675, 22.521], [9.439, 7.582, 14.488], [2.911, 4.787, 20.862], [6.565, 0.635, 19.072], [8.282, 4.613, 18.629], [3.232, 2.411, 19.944], [9.853, 4.42, 20.844], [8.106, 7.422, 24.103], [9.778, 7.325, 20.064], [9.85, 3.462, 24.482], [1.28, 3.564, 20.346], [2.859, 0.55, 19.294], [1.101, 7.423, 24.105], [2.698, 9.728, 20.876], [9.852, 6.271, 24.533], [9.855, 10.084, 23.006], [9.855, 1.019, 24.533], [1.102, 5.951, 22.717], [4.48, 5.753, 16.484], [6.303, 4.713, 20.888], [6.115, 2.571, 19.448], [9.842, 5.906, 18.614], [2.855, 3.465, 24.483], [1.104, 2.17, 24.11], [9.405, 9.188, 16.168], [8.745, 8.569, 12.145], [1.438, 7.418, 13.584], [10.483, 1.848, 13.213], [0.789, 4.431, 18.668], [10.328, 0.592, 17.179], [4.547, 4.691, 18.198], [1.217, 1.272, 15.141], [7.427, 2.336, 12.328], [1.29, 3.775, 16.167], [4.421, 7.428, 20.295], [2.48, 0.949, 17.379], [4.324, 4.208, 15.134], [6.441, 8.133, 17.443], [6.985, 3.378, 16.608], [7.018, 9.193, 15.58]]}, "structure_after_r2SCAN": {"cell_angstrom": [10.5, 10.5, 30.0], "elements": "O Si Si O O Si Si O O Si O O Si O O O O O Si O O O O O O O O O Si O O Si O O O Si Si O O O Si O O O Si O O Si O O Si Si Si O Si O O O O Si O O Si Si Si O Si Si O O O O Hf Hf O Hf Hf O O O Hf Hf O O O O O O O O O O Hf O O O Hf Hf Hf O O O O O O Hf O Hf O O O O O O O O O Hf Hf Hf O O O Hf O O O Hf O O Hf Hf Hf O O Hf O O Hf O O Hf O Hf Ca Ba Ba Ba O O O O O Ba Ba O O Ca Ba O", "tags": "1000101111101001001100001010101011101111000010000101110001101010001001101211121122121222121222211212211122211212112222212111111212112122221111221111111111111111", "positions_angstrom": [[7.353, 0.736, 16.831], [2.773, 7.508, 6.348], [5.548, 6.995, 7.152], [3.584, 1.217, 8.093], [4.999, 2.733, 12.904], [3.217, 6.475, 8.859], [10.358, 5.204, 10.902], [2.362, 3.236, 13.568], [2.63, 0.554, 10.477], [6.148, 9.816, 10.729], [8.261, 2.438, 9.601], [2.497, 7.604, 7.948], [6.17, 1.61, 12.896], [8.548, 8.969, 6.19], [0.393, 4.509, 6.927], [1.761, 9.145, 15.874], [6.854, 7.806, 7.664], [10.115, 5.268, 9.29], [3.993, 0.794, 9.587], [4.836, 9.924, 9.743], [9.142, 8.653, 8.761], [6.147, 5.694, 6.391], [2.276, 0.732, 5.961], [8.913, 0.657, 7.728], [10.186, 6.544, 11.707], [10.33, 0.14, 5.583], [1.38, 4.589, 11.2], [8.212, 4.478, 7.634], [3.86, 3.732, 13.573], [4.796, 1.503, 5.811], [9.264, 4.035, 11.411], [2.027, 4.667, 6.881], [2.992, 6.532, 10.471], [6.5, 1.177, 14.438], [5.034, 1.972, 10.047], [0.05, 9.358, 9.181], [5.289, 3.554, 9.788], [5.838, 0.287, 12.049], [6.589, 8.404, 11.221], [8.976, 0.27, 14.589], [6.69, 4.342, 7.091], [7.545, 0.778, 5.467], [4.416, 7.71, 6.196], [2.776, 3.269, 6.471], [1.652, 0.274, 16.201], [5.593, 3.934, 8.234], [2.401, 5.958, 5.913], [9.656, 5.201, 7.742], [9.346, 6.672, 7.132], [1.249, 9.854, 12.506], [8.824, 0.057, 6.195], [2.947, 5.057, 11.196], [1.428, 10.054, 10.958], [10.453, 0.114, 10.275], [1.202, 10.078, 6.288], [2.55, 5.073, 8.369], [4.798, 6.534, 8.513], [1.198, 8.63, 10.113], [3.898, 4.136, 10.299], [6.364, 1.635, 6.224], [6.572, 4.085, 10.65], [6.475, 1.238, 7.806], [7.918, 3.236, 10.978], [3.366, 1.736, 6.578], [7.773, 1.135, 8.79], [0.888, 9.844, 7.879], [7.52, 0.139, 15.275], [8.456, 7.984, 7.456], [6.737, 3.186, 5.979], [3.688, 5.155, 12.648], [7.404, 0.048, 9.925], [1.851, 8.677, 5.695], [5.043, 3.683, 19.881], [5.048, 2.005, 23.922], [4.524, 7.422, 17.381], [8.398, 3.44, 20.132], [1.447, 8.333, 20.264], [3.297, 0.856, 24.346], [6.579, 5.995, 15.716], [0.743, 6.667, 17.027], [3.295, 9.922, 22.818], [6.801, 9.92, 22.816], [1.293, 1.551, 19.601], [5.048, 3.258, 22.34], [2.93, 6.3, 15.71], [6.8, 8.548, 24.286], [10.298, 8.547, 24.298], [8.559, 8.51, 22.335], [5.158, 10.3, 18.659], [3.296, 6.109, 24.347], [8.638, 9.554, 18.503], [5.048, 0.533, 22.531], [10.296, 4.667, 22.822], [8.548, 5.785, 22.527], [6.799, 0.856, 24.345], [9.37, 4.378, 15.435], [8.473, 8.402, 20.213], [5.048, 7.255, 23.918], [8.616, 6.138, 15.387], [1.54, 8.509, 22.335], [8.55, 3.26, 22.338], [10.323, 9.69, 20.668], [7.174, 7.28, 19.431], [7.081, 9.904, 20.65], [1.547, 0.536, 22.529], [3.294, 4.668, 22.825], [5.046, 5.782, 22.532], [2.426, 7.653, 17.188], [2.419, 7.041, 19.167], [6.799, 3.297, 24.293], [8.886, 1.6, 19.468], [8.55, 0.536, 22.526], [8.803, 6.893, 17.159], [1.572, 9.444, 18.603], [1.547, 3.258, 22.342], [3.294, 8.548, 24.286], [6.798, 6.107, 24.345], [8.55, 2.003, 23.92], [6.798, 4.669, 22.822], [10.361, 0.356, 18.95], [5.049, 8.508, 22.335], [9.694, 7.449, 14.426], [3.34, 4.628, 20.68], [7.013, 0.476, 18.902], [8.685, 4.401, 18.455], [3.658, 2.25, 19.738], [10.279, 4.264, 20.66], [8.549, 7.255, 23.918], [10.18, 7.175, 19.91], [10.294, 3.295, 24.296], [1.702, 3.438, 20.138], [3.293, 0.406, 19.067], [1.544, 7.256, 23.919], [3.119, 9.595, 20.667], [10.295, 6.104, 24.347], [10.298, 9.917, 22.82], [10.298, 0.852, 24.347], [1.545, 5.784, 22.531], [4.721, 5.649, 16.366], [6.74, 4.537, 20.712], [6.539, 2.413, 19.248], [10.179, 5.774, 18.461], [3.298, 3.298, 24.298], [1.547, 2.002, 23.924], [9.739, 8.98, 16.128], [8.766, 8.661, 12.316], [1.659, 7.406, 13.486], [10.67, 1.804, 13.075], [1.189, 4.346, 18.48], [10.691, 0.444, 16.999], [4.958, 4.568, 18.066], [1.512, 1.234, 14.972], [7.56, 2.273, 12.252], [1.513, 3.694, 15.97], [4.823, 7.23, 20.136], [2.862, 0.774, 17.16], [4.441, 4.086, 15.06], [6.734, 8.006, 17.288], [7.166, 3.247, 16.518], [7.257, 9.056, 15.397]]}, "run_times": ["melt and quench of 2 cells with the learned potential PET-MAD, 64 runs (160 atoms): 2,040 to 4,809 s each on 4 vCPUs (AMD EPYC, Intel Xeon).", "r²SCAN relaxation, 128 runs (160 atoms): 93 to 1,182 s each on 16 vCPUs (AMD EPYC, Intel Xeon).", "HSE06 single point, 4 runs (160 atoms): 399 to 710 s each on 16 vCPUs (AMD EPYC, Intel Xeon)."]}